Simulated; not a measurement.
{"formula": "C13H15ClN2O4", "space_group": "P-1", "property": "effective masses", "method": {"name": "r²SCAN+rVV10 without spin–orbit coupling or phonons, as the bare bands' conductivity masses, averaged over each edge's carriers at 300 K", "program": "The DFT code and BoltzTraP2 26.3.1"}, "notes": ["A carrier's mass is the harmonic mean over directions.", "The distance to the next band is the least at one k-point, among the states within 0.1 eV of the edge.", "Values are capped at 50 mₑ. A heavier mass is only rough, and the interpolation's noise can make it far too light.", "Coordinates of k are in the reciprocal axes of the conventional cell."], "caution": "The crystal's structure or ground state is in some doubt; see the notes after the results.", "structure": {"cell": {"a": 8.307, "b": 8.844, "c": 9.46, "alpha": 107.67, "beta": 99.94, "gamma": 96.14}, "sites": [["C", "2i", -0.001, 0.0127, 0.2535], ["C", "2i", 0.0142, 0.8178, 0.6751], ["C", "2i", 0.048, 0.2596, 0.9466], ["C", "2i", 0.0919, 0.0899, 0.8989], ["C", "2i", 0.1301, 0.5898, 0.6821], ["C", "2i", 0.2609, 0.5425, 0.7836], ["C", "2i", 0.3013, 0.9227, 0.5184], ["C", "2i", 0.3237, 0.7707, 0.4335], ["C", "2i", 0.3988, 1.0003, 0.6657], ["C", "2i", 0.445, 0.6967, 0.4922], ["C", "2i", 0.458, 0.2264, 0.3624], ["C", "2i", 0.481, 0.2352, 0.8812], ["C", "2i", 0.4817, 0.076, 0.2751], ["H", "2i", 0.0088, 0.5167, 0.6612], ["H", "2i", 0.047, 0.3144, 0.8583], ["H", "2i", 0.0744, 0.7485, 0.0262], ["H", "2i", 0.1613, 0.5799, 0.573], ["H", "2i", 0.1856, 0.1241, 0.5139], ["H", "2i", 0.23, 0.5536, 0.8936], ["H", "2i", 0.2468, 0.7139, 0.3207], ["H", "2i", 0.2699, 0.4169, 0.728], ["H", "2i", 0.3816, 0.6164, 0.8023], ["H", "2i", 0.3612, 0.2812, 0.3153], ["H", "2i", 0.3914, 0.752, 0.1342], ["H", "2i", 0.4041, 0.0194, 0.1626], ["H", "2i", 0.4448, 0.3529, 0.9191], ["H", "2i", 0.4647, 0.5803, 0.4237], ["H", "2i", 0.4696, 0.1747, 0.9648], ["O", "2i", 0.0665, 0.2608, 0.4533], ["O", "2i", 0.1181, 0.7569, 0.7572], ["O", "2i", 0.1899, 0.0473, 0.9843], ["O", "2i", 0.3694, 0.1485, 0.7396], ["N", "2i", 0.0981, 0.9377, 0.3233], ["N", "2i", 0.1885, 1.0053, 0.4584], ["Cl", "2i", 0.1898, 0.3924, 0.1131]], "relaxed_in": "r²SCAN+rVV10", "starting_structure": "a measured one from the Crystallography Open Database"}, "values": {"electron_mass_mₑ": 3.5, "electron_masses_by_direction_mₑ": {"at 21° from the normal to the bc plane": 1.9, "at 17° from c": 4.2, "at 4° from the normal to the ac plane": 13}, "electron_density_of_states_mass_mₑ": 3.5, "effective_density_of_conduction_states_at_300_K_per_cm3": 1.7e+20, "conduction_bottom_at": "zone-boundary point k = (0, 0, 0.5)", "distance_to_the_next_conduction_band_eV": 0.26, "hole_mass_mₑ": 5.0, "hole_masses_by_direction_mₑ": {"at 8° from [101]": 2.1, "along [10−1]": 8.6, "normal to the ac plane": "over 50"}, "hole_density_of_states_mass_mₑ": 5.9, "effective_density_of_valence_states_at_300_K_per_cm3": 3.6e+20, "valence_top_at": "zone-boundary point k = (0.5, −0.5, 0)", "distance_to_the_next_valence_band_eV": 0.38}, "ground_state": {"method": "r²SCAN+rVV10", "program": "dft", "energy_above_hull_meV_per_atom": 285, "magnetic_order": "none"}, "notes_on_the_results": {"notes": ["Holes, whose edge lies at the zone-boundary point k = (0.5, −0.5, 0): 2.09 mₑ at 8° from [101], 8.58 along [10−1] and 240 normal to the ac plane, with a harmonic mean of 5.00. Their density-of-states mass, with all bands and valleys, is 5.92 mₑ. At the edge's own wavevector, the next band lies 0.63 eV lower. Among the states within 0.1 eV of the edge, that vertical distance falls to about 0.38 eV.", "The remaining notes are on the crystal's structure and ground state.", "Its volume ends 9% smaller than in the measured structure from which it began. The calculation leaves out thermal and zero-point expansion.", "In our tests on crystals of molecules, so narrow a gap in r²SCAN+rVV10 was typically 25 to 40% narrower than HSE06's, which may itself be too narrow."], "on_the_method": {"known_error": "We have no test on crystals of molecules or on bands as narrow as its electrons' and holes', whose masses depend strongly on the functional, and whose real carriers often hop as small polarons."}}, "run_times": {"this_property": ["r²SCAN+rVV10 single point with band energies, 4 runs (70 atoms, 18 k-points): from 31 s (bands at 50 k-points) to 1.9 min (bands at 320 k-points) on 16 vCPUs (Intel Xeon), summing to 5.1 min.", "BoltzTraP2, band interpolation and Boltzmann transport (70 atoms, 4 bands, 304 irreducible k-points): 1 s on 4 vCPUs (AMD EPYC).", "Together these used 82 vCPU-minutes."]}}